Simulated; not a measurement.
{"formula": "Y3FePd12", "space_group": "P4/mmm", "property": "Bader charges", "method": {"name": "r²SCAN, with Bader's analysis of the density", "program": "our DFT code", "known_error": "In our tests on over 100 crystals, our DFT code's and VASP's mean charges of an element differed by 0.01 e in the median, and by about 0.3 e at most, in perchlorates, where our DFT code's match a calculation with all the electrons."}, "notes": ["Sites are numbered by element in the order of the structure's list, and are given only where an element's atoms differ by 0.05 e or more.", "A Bader charge is not an oxidation state: in a salt it's usually smaller, and in an alloy it also counts how the atoms share the space.", "Our own script averages the atoms' charges, and gives any maximum of the density on a bond between two like atoms of a non-metal or metalloid to those atoms.", "Electrons between the atoms, as in an electride, count as an atom's unless the density has a maximum there.", "The remaining notes are on the crystal's structure and ground state.", "r²SCAN puts the magnetic metals Cr, Fe and Co too low in energy beside many of their compounds, so one that has been made can seem unstable, most of all where that element is among its competing phases.", "r²SCAN can give a metal moments that are too large, or that the real one lacks, and can choose the wrong order."], "caution": "The crystal's structure or ground state is in some doubt; see the notes after the results.", "values": {"mean_charges_e": {"Y": 1.73, "Fe": 0.85, "Pd": -0.5}, "charges_of_unlike_sites_e": {"Pd1": -0.59, "Pd2": -0.22, "Pd3": -0.59, "Pd4": -0.57, "Pd5": -0.44}, "mean_basin_volumes_Å3": {"Y": 13.1, "Fe": 11.1, "Pd": 17.8}}, "structure": {"cell": {"a": 4.056, "c": 16.033}, "sites": [["Y", "1a", 0, 0, 0], ["Y", "2g", 0, 0, 0.2578], ["Fe", "1b", 0, 0, 0.5], ["Pd", "1c", 0.5, 0.5, 0], ["Pd", "1d", 0.5, 0.5, 0.5], ["Pd", "2h", 0.5, 0.5, 0.2581], ["Pd", "4i", 0, 0.5, 0.1291], ["Pd", "4i", 0, 0.5, 0.3885]], "relaxed_in": "r²SCAN", "starting_structure": "a calculated one from the Alexandria database"}, "ground_state": {"method": "r²SCAN", "program": "our DFT code", "energy_above_hull_meV_per_atom": 19, "magnetic_order": "antiferromagnetic", "kind_of_order_is_decided_in_this_method": false}, "notes_on_the_results": {"notes": ["The remaining notes are on the crystal's structure and ground state.", "The magnetic order is undecided, since the lowest states are too close to rank with confidence."]}, "run_times": {"this_property": ["Our DFT code, r²SCAN single point with Bader charges (32 atoms, 512 k-points, spin-polarised): 3.5 min on 16 vCPUs (AMD EPYC)."]}}